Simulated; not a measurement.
{"formula": "LaNi2AsN", "space_group": "Cmcm", "property": "optical response and colour of a metal", "method": {"name": "r²SCAN", "program": "dft", "known_error": "In our tests on 21 metals, its reflectance near 633 nm missed the measured one by 4 percentage points in the median, but by 19 to 28 in copper, TiN and AuAl₂, and in an earlier test by 38 in VN."}, "notes": ["The spectrum is that of independent particles, without local fields or spin–orbit coupling. The free electrons' damping isn't calculated, but taken as 0.1 eV. The transitions between bands are smeared by 0.1 eV, and their lifetimes, which would smooth peaks and dips, are left out.", "A reflectance is a flat surface's at normal incidence, and the colour is that of its mirror reflection in daylight. They and ε are means over polarisations. The film is free-standing and has that mean ε, and the sunlight is AM1.5G. The sphere is far smaller than the wavelength, and a value for a range is a mean over photon energy.", "r²SCAN misplaces the f levels of La, so the transitions from or to them are unreliable.", "The lowest plasmon is taken as the first energy at which ε₁ rises through zero with an ε₂ under 2, or under 5 if that zero is sharp. The strongest peak of energy loss can lie far higher. Over 8 eV ε₁ often grazes zero, so the plasmon can be many eV wide, and another zero could have counted. Its energy hasn't been tested against measurement."], "values": {"unscreened_plasma_energy_of_free_electrons_eV": 3.16, "least_unscreened_plasma_energy_over_polarisations_eV": 2.87, "polarisation_of_plasmon_and_onset": "along a", "lowest_plasmon_eV": 15.11, "interband_onset_eV": null, "reflectance_percent": {"450 nm": 39, "550 nm": 40, "633 nm": 46, "650 nm": 47}, "permittivity_at_633_nm": {"ε1": 0.06, "ε2": 12}, "interband_ε2": {"0.5 eV": 48, "0.75 eV": 36, "1 eV": 23, "1.25 eV": 20, "1.5 eV": 17, "2 eV": 12, "3 eV": 7.7, "5 eV": 7.4}, "colour_CIELAB": {"L*": 70, "a*": 5, "b*": 3, "C*": 6}, "sunlight_absorbed_by_an_opaque_piece_percent": 49, "daylight_through_a_10_nm_film_percent": 39, "width_of_hyperbolic_range_eV": 0.0, "absorption_of_a_small_sphere_in_water_um2_per_um3": {"400 to 700 nm": 22, "700 to 1350 nm": 8.1}, "mean_interband_ε2_from_800_to_2500_nm": 27}, "structure": {"cell": {"a": 3.702, "b": 11.373, "c": 6.918}, "sites": [["La", "4c", 0, 0.4616, 0.25], ["Ni", "8f", 0, 0.1689, 0.0533], ["As", "4c", 0, 0.7319, 0.25], ["N", "4a", 0, 0, 0]], "relaxed_in": "r²SCAN", "starting_structure": "a calculated one from the Materials Project"}, "ground_state": {"method": "r²SCAN", "program": "dft", "energy_above_hull_meV_per_atom": 0, "magnetic_order": "none"}, "notes_on_the_results": {"notes": ["The free electrons' plasma energy is 3.16 eV (3.3 along a, 2.9 along b and 3.3 along c). The plasmon is given for light polarised along a, where the crystal conducts best. That polarisation's ε₁ first rises through zero at 2.10 eV, but with an ε₂ of 10 that is too damped to count as a plasmon. The lowest zero that is sharp, or has little loss, is the plasmon at 15.11 eV.", "Up to 8 eV, the mean ε₂ of the transitions between bands has a local peak of 7.4 at 5.0 eV. For light polarised along a, the ε₂ of the transitions between bands is already over 1 at 0.3 eV, the lowest energy that is looked at, so no onset is given. A clear window, in which it stays under 1 just above the plasmon, is looked for only where the plasmon lies under 5 eV.", "At 633 nm, by axis, ε is −1.0 + 11i along a, −1.6 + 7.3i along b and 2.7 + 18i along c. Depending on the polarisation, it reflects 46% along a, 42% along b and 50% along c, a contrast of 8 points.", "Between 0.5 and 5 eV, a small sphere of it in water absorbs with its most prominent peak at 3.60 eV, where its cross-section for each volume is 38 μm² per μm³ and ε is 0.24 + 6.4i for the polarisation that absorbs most. The sphere's plasmon needs ε₁ near −3.5 and a small ε₂.", "From 2.11 eV to 3.26 eV, ε₁ is negative for one polarisation and positive for another, and that is the widest of several such stretches. But to count as hyperbolic it has to be larger in size than ε₂ in both, and no such range is 0.05 eV wide. Within that stretch it comes nearest at 2.68 eV, where ε is 2.0 + 9.5i along a, 3.6 + 8.0i along b and −3.2 + 11i along c."]}, "run_times": {"this_property": ["r²SCAN single point with independent-particle optics (10 atoms, 384 k-points, 89 empty bands): 31 min on 4 vCPUs (AMD EPYC)."]}}